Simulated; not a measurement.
{"formula": "Sr4EuCl10", "space_group": "I4/mmm", "property": "refractive index and optical absorption", "method": {"name": "r²SCAN+rVV10 by independent particles, moved to HSE06's gap, without excitons, local fields, phonons or spin–orbit coupling", "program": "dft", "known_error": "We have no test on magnets, and in our tests on 54 other crystals with direct gaps over 1.2 eV, it missed the refractive index measured below the gap by 3% on average."}, "notes": ["The onsets share the error of HSE06's gap. In our tests on three rock-salt chalcogenides of divalent europium, HSE06's gap was 1 to 1.5 eV narrower than the measured one, and we have no test on its other compounds.", "Coordinates of k are in the reciprocal axes of the conventional cell.", "The remaining notes are on the crystal's structure and ground state.", "r²SCAN can make the volume of a compound of divalent Eu 5% too small.", "r²SCAN puts europium's filled 4f states too high, so the real gap may be much wider than r²SCAN's.", "r²SCAN+rVV10 can choose the wrong magnetic order, or give one to a crystal that really has none."], "caution": "Some of these results are doubtful; see the notes after them.", "structure": {"cell": {"a": 4.907, "c": 34.7}, "sites": [["Sr", "4e", 0, 0, 0.1999], ["Sr", "4e", 0, 0, 0.4004], ["Eu", "2a", 0, 0, 0], ["Cl", "4d", 0, 0.5, 0.25], ["Cl", "8g", 0, 0.5, 0.0495], ["Cl", "8g", 0, 0.5, 0.1498]], "relaxed_in": "r²SCAN+rVV10", "starting_structure": "a guess, made by putting other elements into another crystal's structure, and relaxing or resizing it with learned potentials"}, "values": {"refractive_index_at_long_wavelengths": 1.66, "electronic_permittivity": 2.76, "refractive_index_at_589_nm": 1.68, "birefringence_at_long_wavelengths": 0.001, "birefringence_at_589_nm": 0.001, "abbe_number": 52, "onset_of_direct_absorption_at_1_per_μm_eV": 4.05, "onset_above_band_gap_eV": 0.19, "onset_of_direct_absorption_at_10_per_μm_eV": 8.83, "direct_absorption_at_589_nm_per_μm": 0, "efficiency_of_an_ideal_solar_cell_0.5_μm_thick_by_direct_absorption_percent": 0.0}, "ground_state": {"method": "r²SCAN+rVV10", "program": "dft", "energy_above_hull_meV_per_atom": 12, "magnetic_order": "ferromagnetic", "kind_of_order_is_decided_in_this_method": false}, "notes_on_the_results": {"notes": ["Every transition is moved up by 2.30 eV, which makes the least direct gap 3.92 eV, as in HSE06. The band gap in HSE06 is 3.86 eV, and without phonons nothing is absorbed between the two.", "The transition across r²SCAN+rVV10's least direct gap, at the zone-boundary point k = (0, 0, 1), is weak: its Kane energy 2|p|²/m is 0.14 eV, as a mean over polarisations (0.19 across c and 0.03 along c). That is summed over the 4 transitions within about 0.03 eV of the lowest. No transition at that point up to 3.0 eV higher has a mean Kane energy of 1 eV.", "Some polarisation reaches 1 per μm at 3.99 eV, and at 4.18 eV all of them do, a spread of 0.19 eV. By axis, it is first reached at 3.99 eV across c and 4.18 eV along c.", "Up to 11 eV, the mean ε₂, smoothed by 0.1 eV, has peaks of 0.35 at 4.6 eV, 0.21 at 6.0 eV and 7.4 at 10.5 eV.", "The shift exceeds the gap that it corrects, so the strength of the absorption near the edge is uncertain. Where that absorption is strong, the index is uncertain too, even at long wavelengths. In a magnet one shift for all transitions is crude, and those within an ion's own shell, which colour many such crystals, are missing. r²SCAN+rVV10 misplaces the f levels of Eu, so the transitions from or to them are unreliable.", "The remaining notes are on the crystal's structure and ground state.", "The magnetic order is undecided, since the lowest states are too close to rank with confidence."]}, "run_times": {"this_property": ["HSE06 single point with band energies (15 atoms, 25 k-points, bands at 4 k-points, spin-polarised): 21 s on 16 vCPUs (AMD EPYC).", "r²SCAN+rVV10 single point with independent-particle optics (15 atoms, 128 k-points, 64-point k-mesh for the optics, 174 bands, k·p interpolation between the k-points, spin-polarised): 26 s on 16 vCPUs (AMD EPYC).", "r²SCAN+rVV10 single point with independent-particle optics (15 atoms, 128 k-points, 1 k-point for the optics, 60 empty bands, spin-polarised): 31 s on 16 vCPUs (AMD EPYC).", "Together these used 21 vCPU-minutes."]}}